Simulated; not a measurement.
{"formula": "Mg3TeSe2", "space_group": "Cc", "property": "shifts of the vibrations at Γ with pressure", "method": {"name": "harmonic modes at Γ, from force constants by displacements in r²SCAN+rVV10, in cells with 2% less and more volume, with the shape and atoms relaxed", "program": "The DFT code, with our own scripts for the modes and their slopes", "known_error": "In our tests on 14 insulators without moments, half of 62 measured slopes, all under 10 cm⁻¹ per GPa, were met within 0.4, and nine in ten within 1.1."}, "notes": ["A Grüneisen parameter is −d ln ν/d ln V, and a slope is that times the frequency over the bulk modulus, both at zero pressure and 0 K.", "Under 50 cm⁻¹ neither a Grüneisen parameter nor a slope counts as a value, since a small error in the forces can change them much.", "In our tests, two codes' Grüneisen parameters differed by up to 0.15 for lines above 170 cm⁻¹, and mostly by up to 0.4 for those from 90 to 150, and none under 90 was compared. For a line near 90 cm⁻¹ that pressure softens fast, they were −5.9 and −4.4.", "Polar modes are taken at their transverse frequencies.", "The cell's angles change too, so the axes' changes needn't add up to the volume's.", "The values leave out spin–orbit coupling.", "The remaining notes are on the crystal's structure and ground state.", "The gap in r²SCAN+rVV10 is typically 20 to 30% too narrow, by our tests.", "With spin–orbit coupling a gap in r²SCAN+rVV10 is usually too narrow, so it needn't be nearer the real one than the gap without."], "values": {"highest_mode_slope_cm-1_per_GPa": 8.3, "highest_mode_gruneisen_parameter": 1.28, "least_gruneisen_parameter_of_modes_from_50_cm-1": -1.4, "modes": [{"frequency_cm-1": 48, "symmetry": "A″", "allowed_in": "Raman and infrared", "gruneisen_parameter": null, "slope_cm-1_per_GPa": null, "kinetic_energy_and_motion": "Te 50%, Se 31%, Mg 19%"}, {"frequency_cm-1": 50, "symmetry": "A′", "allowed_in": "Raman and infrared", "gruneisen_parameter": null, "slope_cm-1_per_GPa": null, "kinetic_energy_and_motion": "Te 43%, Se 38%, Mg 19%"}, {"frequency_cm-1": 62, "symmetry": "A″", "allowed_in": "Raman and infrared", "gruneisen_parameter": -1.4, "slope_cm-1_per_GPa": -1.9, "kinetic_energy_and_motion": "Te 51%, Se 30%, Mg 19%"}, {"frequency_cm-1": 68, "symmetry": "A′", "allowed_in": "Raman and infrared", "gruneisen_parameter": -1.3, "slope_cm-1_per_GPa": -2.0, "kinetic_energy_and_motion": "Se 45%, Te 34%, Mg 21%"}, {"frequency_cm-1": 77, "symmetry": "A′", "allowed_in": "Raman and infrared", "gruneisen_parameter": -1.0, "slope_cm-1_per_GPa": -1.7, "kinetic_energy_and_motion": "Se 57%, Te 21%, Mg 21%"}, {"frequency_cm-1": 78, "symmetry": "A″", "allowed_in": "Raman and infrared", "gruneisen_parameter": -1.1, "slope_cm-1_per_GPa": -1.8, "kinetic_energy_and_motion": "Se 58%, Mg 22%, Te 20%"}, {"frequency_cm-1": 95, "symmetry": "A″", "allowed_in": "Raman and infrared", "gruneisen_parameter": -0.4, "slope_cm-1_per_GPa": -0.8, "kinetic_energy_and_motion": "Se 45%, Te 37%, Mg 18%"}, {"frequency_cm-1": 97, "symmetry": "A′", "allowed_in": "Raman and infrared", "gruneisen_parameter": -0.5, "slope_cm-1_per_GPa": -1.1, "kinetic_energy_and_motion": "Se 50%, Te 31%, Mg 20%"}, {"frequency_cm-1": 103, "symmetry": "A′", "allowed_in": "Raman and infrared", "gruneisen_parameter": -0.6, "slope_cm-1_per_GPa": -1.3, "kinetic_energy_and_motion": "Se 54%, Te 26%, Mg 20%"}, {"frequency_cm-1": 105, "symmetry": "A″", "allowed_in": "Raman and infrared", "gruneisen_parameter": -0.5, "slope_cm-1_per_GPa": -1.1, "kinetic_energy_and_motion": "Se 56%, Te 24%, Mg 20%"}, {"frequency_cm-1": 143, "symmetry": "A″", "allowed_in": "Raman and infrared", "gruneisen_parameter": 0.8, "slope_cm-1_per_GPa": 2.4, "kinetic_energy_and_motion": "Se 65%, Te 30%"}, {"frequency_cm-1": 144, "symmetry": "A′", "allowed_in": "Raman and infrared", "gruneisen_parameter": 1.0, "slope_cm-1_per_GPa": 3.1, "kinetic_energy_and_motion": "Se 71%, Te 25%"}, {"frequency_cm-1": 147, "symmetry": "A′", "allowed_in": "Raman and infrared", "gruneisen_parameter": 1.1, "slope_cm-1_per_GPa": 3.4, "kinetic_energy_and_motion": "Se 81%"}, {"frequency_cm-1": 150, "symmetry": "A″", "allowed_in": "Raman and infrared", "gruneisen_parameter": 1.0, "slope_cm-1_per_GPa": 3.4, "kinetic_energy_and_motion": "Se 84%"}, {"frequency_cm-1": 160, "symmetry": "A″", "allowed_in": "Raman and infrared", "gruneisen_parameter": 0.9, "slope_cm-1_per_GPa": 3.2, "kinetic_energy_and_motion": "Se 89%"}, {"frequency_cm-1": 242, "symmetry": "A′", "allowed_in": "Raman and infrared", "gruneisen_parameter": 1.5, "slope_cm-1_per_GPa": 7.8, "kinetic_energy_and_motion": "Mg 84%"}, {"frequency_cm-1": 245, "symmetry": "A″", "allowed_in": "Raman and infrared", "gruneisen_parameter": 1.59, "slope_cm-1_per_GPa": 8.4, "kinetic_energy_and_motion": "Mg 82%"}, {"frequency_cm-1": 247, "symmetry": "A″", "allowed_in": "Raman and infrared", "gruneisen_parameter": 1.54, "slope_cm-1_per_GPa": 8.2, "kinetic_energy_and_motion": "Mg 83%"}, {"frequency_cm-1": 251, "symmetry": "A′", "allowed_in": "Raman and infrared", "gruneisen_parameter": 1.52, "slope_cm-1_per_GPa": 8.2, "kinetic_energy_and_motion": "Mg 83%"}, {"frequency_cm-1": 254, "symmetry": "A′", "allowed_in": "Raman and infrared", "gruneisen_parameter": 1.51, "slope_cm-1_per_GPa": 8.3, "kinetic_energy_and_motion": "Mg 83%"}, {"frequency_cm-1": 258, "symmetry": "A″", "allowed_in": "Raman and infrared", "gruneisen_parameter": 1.49, "slope_cm-1_per_GPa": 8.3, "kinetic_energy_and_motion": "Mg 86%"}, {"frequency_cm-1": 262, "symmetry": "A′", "allowed_in": "Raman and infrared", "gruneisen_parameter": 1.9, "slope_cm-1_per_GPa": 10.8, "kinetic_energy_and_motion": "Mg 77%, Se 22%; stretches Mg–Se"}, {"frequency_cm-1": 265, "symmetry": "A″", "allowed_in": "Raman and infrared", "gruneisen_parameter": 1.89, "slope_cm-1_per_GPa": 10.8, "kinetic_energy_and_motion": "Mg 79%, Se 20%; stretches Mg–Se"}, {"frequency_cm-1": 266, "symmetry": "A′", "allowed_in": "Raman and infrared", "gruneisen_parameter": 1.93, "slope_cm-1_per_GPa": 11.1, "kinetic_energy_and_motion": "Mg 78%, Se 22%; stretches Mg–Se"}, {"frequency_cm-1": 269, "symmetry": "A″", "allowed_in": "Raman and infrared", "gruneisen_parameter": 1.83, "slope_cm-1_per_GPa": 10.6, "kinetic_energy_and_motion": "Mg 80%, Se 19%; stretches Mg–Se"}, {"frequency_cm-1": 270, "symmetry": "A′", "allowed_in": "Raman and infrared", "gruneisen_parameter": 1.71, "slope_cm-1_per_GPa": 10.0, "kinetic_energy_and_motion": "Mg 78%, Se 21%; stretches Mg–Se"}, {"frequency_cm-1": 271, "symmetry": "A″", "allowed_in": "Raman and infrared", "gruneisen_parameter": 1.58, "slope_cm-1_per_GPa": 9.3, "kinetic_energy_and_motion": "Mg 84%, Se 15%; stretches Mg–Se"}, {"frequency_cm-1": 276, "symmetry": "A′", "allowed_in": "Raman and infrared", "gruneisen_parameter": 1.3, "slope_cm-1_per_GPa": 7.8, "kinetic_energy_and_motion": "Mg 91%; stretches Mg–Se"}, {"frequency_cm-1": 277, "symmetry": "A″", "allowed_in": "Raman and infrared", "gruneisen_parameter": 1.44, "slope_cm-1_per_GPa": 8.6, "kinetic_energy_and_motion": "Mg 84%; stretches Mg–Se"}, {"frequency_cm-1": 277, "symmetry": "A′", "allowed_in": "Raman and infrared", "gruneisen_parameter": 1.65, "slope_cm-1_per_GPa": 9.9, "kinetic_energy_and_motion": "Mg 79%, Se 20%; stretches Mg–Se"}, {"frequency_cm-1": 295, "symmetry": "A″", "allowed_in": "Raman and infrared", "gruneisen_parameter": 1.28, "slope_cm-1_per_GPa": 8.2, "kinetic_energy_and_motion": "Mg 95%; stretches Mg–Se"}, {"frequency_cm-1": 297, "symmetry": "A′", "allowed_in": "Raman and infrared", "gruneisen_parameter": 1.24, "slope_cm-1_per_GPa": 7.9, "kinetic_energy_and_motion": "Mg 97%; stretches Mg–Se"}, {"frequency_cm-1": 299, "symmetry": "A″", "allowed_in": "Raman and infrared", "gruneisen_parameter": 1.28, "slope_cm-1_per_GPa": 8.3, "kinetic_energy_and_motion": "Mg 97%; stretches Mg–Se"}], "bulk_modulus_GPa": 46, "percent_change_of_axes_for_1_percent_of_volume": {"a": 0.33, "b": 0.34, "c": 0.33}}, "structure": {"cell": {"a": 7.461, "b": 12.939, "c": 7.452, "beta": 109.3}, "sites": [["Mg", "4a", 0, 0.0824, 0], ["Mg", "4a", 0.0262, 0.239, 0.5018], ["Mg", "4a", 0.031, 0.4057, 0.0222], ["Te", "4a", 0.3934, 0.086, 0.1308], ["Se", "4a", 0.3928, 0.2544, 0.6339], ["Se", "4a", 0.3947, 0.4175, 0.1332]], "relaxed_in": "r²SCAN+rVV10", "starting_structure": "a calculated one from the Alexandria database"}, "ground_state": {"method": "r²SCAN+rVV10", "program": "dft", "energy_above_hull_meV_per_atom": 27, "magnetic_order": "none"}, "notes_on_the_results": {"notes": ["A separate calculation of its harmonic spectrum, by frozen waves, found no imaginary mode at its own wavevectors."]}, "run_times": {"this_property": ["r²SCAN+rVV10 relaxation in a fixed cell, 7 runs (12 atoms, 5×5×5 k-mesh): from 15 s (1 step) to 34 s (3 steps) on 16 vCPUs (AMD EPYC), summing to 2.7 min.", "r²SCAN+rVV10 finite-difference Γ-point phonons with their ground state, 3 runs (12 atoms, 60 k-points): 2.5 to 3.0 min each on 16 vCPUs (AMD EPYC), summing to 8.0 min.", "Together these used 2.9 vCPU-hours."]}}